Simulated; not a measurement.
{"material": "amorphous In₅₀Hf₂₇Si₁₇Ge₆ oxide", "nominal_atomic_percent": {"Ge": 2.18, "Hf": 9.82, "In": 18.18, "O": 63.64, "Si": 6.18}, "how_its_cells_were_made": "The learned potential PET-MAD-S 1.6 cooled 6 melts of about 99 atoms (starting temperature 3900 to 4500 K) at 86 to 99 K/ps, with its pressure corrected to DFT's, to 45% of their starting temperature, and then to 300 K in a few ps. VASP, in r²SCAN+rVV10 without spin, then relaxed each glass's atoms and volume at 0 K. Springs kept the hot anions from pairing. So fast a quench leaves more disorder than a real glass has, and the composition may really crystallise or unmix.", "cell": "Number 4 of 6. One cell's values scatter about the glass's.", "atoms_in_the_cell": {"Ge": 2, "Hf": 10, "In": 18, "O": 63, "Si": 6}, "structure": {"method": "A learned potential's quench, last relaxed in r²SCAN+rVV10 by our DFT code.", "cubic_cell_side_angstrom": 10.842, "positions_angstrom": {"Ge": [[2.29, 2.79, 0.03], [3.28, 2.45, 5.46]], "Hf": [[8.34, 3.57, 7.05], [3.28, 10.02, 3.64], [10.07, 5.59, 9.88], [8.54, 9.28, 5.07], [6.97, 1.4, 9.92], [10.13, 5.76, 4.55], [4.33, 10.63, 0.05], [9.52, 10.24, 10.45], [1.4, 8.64, 0.14], [2.58, 5.99, 9.35]], "In": [[6.33, 9.49, 7.92], [4.85, 5.01, 6.58], [0.79, 2.28, 3.58], [9.08, 7.46, 2.2], [5.5, 0.46, 5.68], [4.93, 2.06, 2.07], [0.24, 7.95, 7.16], [6.79, 10.03, 2.27], [1.13, 5.13, 1.76], [4.52, 7.01, 1.35], [9.53, 2.92, 1.02], [2.11, 7.18, 4.09], [1.02, 4.23, 6.58], [6.89, 4.72, 2.64], [5.73, 7.6, 4.34], [7.94, 6.74, 7.22], [9.18, 0.5, 7.46], [7.07, 7.73, 10.62]], "O": [[0.79, 6.67, 10.68], [1.49, 2.28, 5.59], [7.93, 0.26, 3.84], [3.03, 4.21, 5.97], [2.45, 8.89, 5.39], [1.71, 2.38, 9.25], [2.64, 9.97, 10.31], [2.92, 5.58, 2.87], [10.02, 9.75, 6.49], [9.51, 2.23, 3.06], [6.82, 2.6, 3.25], [3.47, 2.97, 3.65], [8.68, 1.21, 0.22], [10.07, 9.29, 3.52], [6.68, 7.65, 8.64], [0.03, 9.01, 9.61], [3.91, 8.01, 3.25], [4.44, 9.58, 6.99], [10.44, 2.63, 7.44], [6.16, 0.79, 0.97], [3.13, 7.36, 10.8], [7.64, 8.43, 3.43], [4.08, 5.32, 8.43], [1.25, 0.26, 3.44], [4.27, 7.1, 5.99], [9.75, 4.74, 6.24], [5.45, 8.94, 0.69], [2.37, 7.81, 7.83], [9.41, 7.44, 5.54], [6.11, 3.19, 9.78], [6.16, 6.67, 2.44], [4.92, 2.41, 6.21], [3.52, 0.7, 4.95], [0.09, 10.12, 1.14], [10.13, 4.86, 1.05], [6.96, 4.96, 6.63], [0.94, 5.18, 8.48], [3.77, 1.9, 0.21], [2.5, 4.55, 0.09], [8.54, 5.66, 3.4], [7.91, 1.99, 8.19], [1.02, 6.4, 5.71], [8.31, 2.35, 5.45], [0.24, 6.79, 2.94], [6.03, 5.84, 10.69], [4.89, 4.15, 1.97], [10.22, 3.4, 9.88], [0.56, 4.31, 3.8], [7.62, 3.96, 0.81], [5.49, 0.16, 9.26], [8.85, 6.83, 0.23], [10.5, 0.77, 9.16], [5.4, 9.94, 4.02], [6.97, 8.14, 5.97], [1.12, 2.64, 1.39], [8.24, 9.24, 0.91], [1.75, 8.9, 2.44], [8.09, 4.85, 9.13], [3.88, 0.17, 2.06], [8.03, 10.3, 9.09], [9.69, 6.91, 8.3], [7.35, 10.63, 6.4], [5.15, 5.07, 4.38]], "Si": [[8.14, 1.87, 3.9], [4.06, 4.5, 3.34], [0.11, 2.3, 8.95], [3.41, 8.35, 6.64], [0.45, 9.91, 2.72], [6.89, 4.53, 10.27]]}}, "density": {"method": "The volume that VASP's r²SCAN+rVV10 gave after the learned potential's quench.", "known_error": "It was 4% from the measured density (root mean square) in 45 oxide glasses and dense films.", "g_per_cm3": 6.74}, "thermal_conductivity": {"method": "Calculated by the harmonic theory of Allen and Feldman, in r²SCAN+rVV10 without spin, by our plane-wave PAW DFT code. That relaxed the cell's atoms again at its volume, to 0.003 eV/Å, and found its force constants by perturbation theory, at 500 eV and Γ. They were interpolated to 4×4×4 wavevectors, with the long-ranged forces of the Born charges. A mode's diffusivity sums its couplings to the others by the heat flux, and we gave that sum's delta function a Gaussian's standard deviation of 1.1 meV, which is four spacings of the lower half of the modes. The modes have Bose–Einstein statistics, and the structure is frozen at every temperature. Anharmonicity, the long free paths of sound waves, any electrons' heat and a film's interfaces are left out.", "known_error": "It usually reads low, and it failed its check on films. For about 55 bulk oxide glasses at room temperature, it gave a median 0.8 of the measured value, and 0.65 to 1.1 for eight in ten. About a quarter of those were measured as diffusivities, which we multiplied by our own heat capacities. For 19 oxide and nitride films the median was 0.8 too, but that range was 0.5 to 1.6, and it predicted the changes between one laboratory's films no better than assuming none. In–Zn and In–Ga–Zn oxides read 0.45 to 0.75, and no oxide of Hf or Zr could be checked. Other temperatures are nearly unchecked, and the cold values can be much lower still, as Si₃N₄'s was at 100 K.", "at_300_k_w_per_m_k": 0.684, "along_x_y_and_z_at_300_k_w_per_m_k": [0.692, 0.715, 0.645], "by_temperature_w_per_m_k": {"100 K": 0.369, "150 K": 0.493, "200 K": 0.58, "250 K": 0.641, "300 K": 0.684, "400 K": 0.738, "500 K": 0.768, "600 K": 0.786}}, "dielectric_response": {"method": "Perturbation theory in r²SCAN+rVV10 by our DFT code, on a shifted 2×2×2 mesh, with the ions' part from the harmonic modes at Γ. One soft mode can dominate that part in a cell.", "known_error": "These weren't themselves checked against measurements. In 356 oxide cells both constants were a median 2% above those of a method in VASP, whose static constant erred by about 25% against measured oxides. That one was 1.6 to 1.8 times too high for five of nine films with much La or Zr, and only 0.4 to 0.6 of the four highest measured constants, those of Nb₂O₅, SrTa₂O₆, LaLuO₃ and a bismuth borate.", "electronic_dielectric_constant": 3.87, "static_dielectric_constant": 14.8, "mean_born_charges_e": {"Ge": 3.45, "Hf": 4.9, "In": 3.32, "O": -2.15, "Si": 3.32}}, "run_times": ["r²SCAN+rVV10 relaxation, perturbation theory with a field and Allen–Feldman sums in our DFT code (99 atoms): 496 s on 16 vCPUs (AMD EPYC)."]}